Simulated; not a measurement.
{"formula": "C15H10BBrF2N2", "space_group": "P-1", "property": "relaxed structure and formation energy", "method": {"name": "r²SCAN+rVV10", "program": "dft", "known_error": "On molecular and organic crystals with hydrogen in our tests, none with a Hubbard U, it put 14 formation energies 0.1 eV per atom below their measured enthalpies, and made volumes 5% too small, on average. Its competing phases and elements may have used any of our builds. Put on one zero, their energies agreed within 0.13 meV per atom in nine of ten, but about one magnetic run in fifty ended in another state."}, "notes": ["The hull is built from a list of measured and predicted phases of these elements, in the same method. Most of those were relaxed by a learned potential and then loosely by DFT, which in a few left the potential's cell as it was.", "The formation energy leaves out zero-point energy, which matters with so much hydrogen.", "The cohesive energy is relative to free atoms, and not to free molecules.", "An organic compound can lie far above the hull and still keep, since its bonds change only over high barriers.", "The groups are judged by their atoms' distances, and leave out bonds to metals.", "A label such as C1 counts that element's sites, in the structure's order.", "Our list of phases has no other structure of this formula, so none was compared."], "caution": "Some of these results are doubtful; see the notes after them.", "values": {"formation_energy_eV_per_atom": -0.262, "energy_above_hull_meV_per_atom": 249, "cohesive_energy_eV_per_atom": 5.36, "band_gap_eV": 1.78, "gap_is_direct": true, "least_direct_gap_eV": 1.78, "density_g_per_cm3": 1.81, "volume_Å3_per_atom": 10.28, "magnetic_order": "none", "covalent_groups_of_non_metals_per_formula_unit": {"C15H10BBrF2N2": 1}, "dimensions_of_bonding": 0, "is_polar": false, "nearest_neighbours_Å": {"C–H": 1.08, "C–N": 1.34, "C–C": 1.38, "B–F": 1.39, "C–Br": 1.9}, "neighbours": {"C1 and C6": "3 C at 1.40 to 1.47 Å", "C2, C5, C8, C9, C10, C12, C13 and C14": "1 H at 1.08 Å and 2 C at 1.38 to 1.42 Å (C–C–C 107 to 121°)", "C3 and C15": "1 H at 1.08 Å, 1 N at 1.34 Å and 1 C at 1.40 Å (N–C–C 110°)", "C4 and C7": "1 N at 1.39 Å and 2 C at 1.40 to 1.42 Å", "C11": "2 C at 1.39 Å (122° apart) and 1 Br at 1.90 Å", "H1, H2, H3, H4, H5, H6, H7, H8, H9 and H10": "1 C at 1.08 Å", "B": "2 F at 1.39 and 1.40 Å and 2 N at 1.54 Å", "N1 and N2": "2 C at 1.34 to 1.39 Å (108° apart) and 1 B at 1.54 Å", "Br": "1 C at 1.90 Å", "F1 and F2": "1 B at 1.39 to 1.40 Å"}, "lowest_mixture_of_other_formulas": [{"formula": "C", "share_of_atoms": 0.452}, {"formula": "NH4Br", "space_group": "P-43m", "share_of_atoms": 0.194, "formation_energy_eV_per_atom": -0.6, "structure_is_from": "the Materials Project"}, {"formula": "BNH3F3", "space_group": "Pbca", "share_of_atoms": 0.172, "formation_energy_eV_per_atom": -1.88, "structure_is_from": "the Materials Project"}, {"formula": "CH4", "space_group": "I-43m", "share_of_atoms": 0.161, "formation_energy_eV_per_atom": -0.258, "structure_is_from": "the Materials Project"}, {"formula": "BN", "space_group": "P6_3/mmc", "share_of_atoms": 0.021, "formation_energy_eV_per_atom": -1.409, "structure_is_from": "the Materials Project"}], "energy_above_that_mixture_meV_per_atom": 249}, "structure": {"cell": {"a": 7.64, "b": 7.664, "c": 11.602, "alpha": 82.66, "beta": 76.3, "gamma": 75.48}, "sites": [["C", "2i", 0.0266, 0.4981, 0.2624], ["C", "2i", 0.0396, 0.3111, 0.0984], ["C", "2i", 0.0352, 0.0729, 0.6325], ["C", "2i", 0.0382, 0.3214, 0.7089], ["C", "2i", 0.047, 0.7621, 0.9696], ["C", "2i", 0.0644, 0.5773, 0.811], ["C", "2i", 0.1752, 0.3877, 0.3081], ["C", "2i", 0.177, 0.0257, 0.6956], ["C", "2i", 0.1802, 0.181, 0.7436], ["C", "2i", 0.2492, 0.1993, 0.3063], ["C", "2i", 0.2388, 0.7213, 0.948], ["C", "2i", 0.2579, 0.5398, 0.7909], ["C", "2i", 0.346, 0.6103, 0.8595], ["C", "2i", 0.371, 0.153, 0.3826], ["C", "2i", 0.3727, 0.3132, 0.4283], ["H", "2i", -0.0112, -0.0133, 0.5856], ["H", "2i", -0.0336, 0.8484, 0.0393], ["H", "2i", 0.1894, 0.2844, 0.0789], ["H", "2i", 0.2129, 0.1087, 0.257], ["H", "2i", 0.2648, 0.8929, 0.7038], ["H", "2i", 0.2731, 0.194, 0.7974], ["H", "2i", 0.3414, 0.4593, 0.7188], ["H", "2i", 0.4483, 0.0192, 0.4036], ["H", "2i", 0.451, 0.3327, 0.49], ["H", "2i", 0.4956, 0.5815, 0.8423], ["B", "2i", 0.2231, 0.6542, 0.4066], ["N", "2i", 0.0475, 0.7514, 0.3603], ["N", "2i", 0.2566, 0.4534, 0.3835], ["Br", "2i", 0.3565, 0.824, 0.0407], ["F", "2i", 0.2001, 0.6747, 0.5271], ["F", "2i", 0.3737, 0.7259, 0.3441]], "relaxed_in": "r²SCAN+rVV10", "before_relaxation": {"source": "a measured one from the Crystallography Open Database", "space_group": "P-1", "cell": {"a": 7.768, "b": 7.922, "c": 11.843, "alpha": 85.63, "beta": 80.38, "gamma": 74.11}, "sites": [["C", "2i", 0.0176, 0.4912, 0.2612], ["C", "2i", 0.0196, 0.3133, 0.096], ["C", "2i", 0.0361, 0.0877, 0.6375], ["C", "2i", 0.0427, 0.3305, 0.7128], ["C", "2i", 0.0696, 0.7576, 0.9727], ["C", "2i", 0.0777, 0.5827, 0.813], ["C", "2i", 0.1645, 0.3809, 0.3086], ["C", "2i", 0.1762, 0.0416, 0.7013], ["C", "2i", 0.1824, 0.1924, 0.7491], ["C", "2i", 0.2358, 0.1979, 0.3072], ["C", "2i", 0.2551, 0.7247, 0.9493], ["C", "2i", 0.2653, 0.5514, 0.7918], ["C", "2i", 0.3542, 0.6214, 0.8597], ["C", "2i", 0.3608, 0.1541, 0.3816], ["C", "2i", 0.3675, 0.3076, 0.4259], ["H", "2i", 0.0028, 0.0096, 0.5962], ["H", "2i", 0.0046, 0.8266, 0.0338], ["H", "2i", 0.145, 0.2912, 0.0811], ["H", "2i", 0.2044, 0.1207, 0.2642], ["H", "2i", 0.2523, 0.9298, 0.7102], ["H", "2i", 0.2633, 0.2015, 0.7966], ["H", "2i", 0.3314, 0.4822, 0.731], ["H", "2i", 0.4284, 0.0415, 0.3988], ["H", "2i", 0.4419, 0.315, 0.4782], ["H", "2i", 0.4797, 0.5994, 0.8453], ["B", "2i", 0.2183, 0.6407, 0.4079], ["N", "2i", 0.0459, 0.7395, 0.3569], ["N", "2i", 0.2501, 0.4458, 0.3822], ["Br", "2i", 0.3745, 0.8274, 0.0409], ["F", "2i", 0.1956, 0.6656, 0.5241], ["F", "2i", 0.3642, 0.7012, 0.3551]]}}, "measured": ["Measured at an unlisted temperature: a = 7.768 Å, b = 7.922 Å, c = 11.843 Å, α = 85.63°, β = 80.38° and γ = 74.11° (Basumatary et al., Inorganic chemistry, 2015; COD 4342783). The relaxed volume is 7.8% smaller. In the measured cell, the relaxed fractional coordinates put every atom but H within 0.25 Å of its measured place, and every H within 0.34 Å. A measured place of H is often rough, above all where it was found with X-rays, which hardly see H and put it too near the atom that it is bonded to."], "notes_on_the_results": {"notes": ["DFT reaches this structure both by itself and after a learned potential has taken the relaxation's first steps. No distortion of lower symmetry was looked for, except any that an order of spins or orbitals brings, so the crystal may be unstable against one.", "Its volume ends 8% smaller than in the measured structure from which it began. The calculation leaves out thermal and zero-point expansion.", "The strongest bonds, judged by their lengths, form separate C₁₅H₁₀BN₂BrF₂ groups, and the shortest contact between those is H–H at 1.94 Å. Between atoms other than H it is C–F at 3.01 Å.", "The formation energy is relative to graphite, H₂ molecules, α-rhombohedral B, N₂ molecules, solid Br₂ and F₂ molecules.", "No moments survive from a start with parallel spins.", "The band gap is direct, at the zone-boundary point k = (0.5, 0, 0.5). The valence bands are as high at the zone-boundary point k = (0.5, 0, 0), to within 0.01 eV. Here k is in the reciprocal axes of the conventional cell.", "In our tests on crystals of molecules, so narrow a gap in r²SCAN+rVV10 was typically 25 to 40% narrower than HSE06's, which may itself be too narrow."]}, "run_times": {"relaxation_and_ground_state": ["The learned potential PET-MAD, first guess at the structure, which DFT may not use (62 atoms): 40 s on 4 vCPUs (Intel Xeon).", "r²SCAN+rVV10 single point, 2 runs (62 atoms, 18 k-points, spin-polarised): 16 to 20 s each on 16 vCPUs.", "r²SCAN+rVV10 relaxation, 5 runs (62 atoms): from 13 s (18 k-points, 2 steps) to 50 s (18 k-points, 14 steps) on 16 vCPUs (AMD EPYC), summing to 2.2 min.", "r²SCAN+rVV10 single point with band energies, 2 runs (62 atoms, 18 k-points): 18 s (bands at 30 k-points) and 28 s (bands at 90 k-points) on 16 vCPUs (AMD EPYC).", "Together these used 60 vCPU-minutes."]}}